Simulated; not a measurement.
{"formula": "FeCo3Ga2", "space_group": "P-3m1", "property": "magnetic moments under pressure", "method": {"name": "r²SCAN, from cells of slightly less and more volume with the shape and atoms relaxed, at 0 K", "program": "dft", "known_error": "In our tests of r²SCAN on three strongly magnetic metals, the net moment's fall with pressure was within 12% of the measured one in two of them, but three times too small in YFe₂, and in 29 crystals whose d ln m/d ln V was 1 or more, another meta-GGA found no magnetic order in half, and typically differed by a factor of two in the rest."}, "notes": ["The remaining notes are on the crystal's structure and ground state.", "r²SCAN puts the magnetic metals Cr, Fe and Co too low in energy beside many of their compounds, so one that has been made can seem unstable, most of all where that element is among its competing phases.", "r²SCAN can give a metal moments that are too large, or that the real one lacks, and can choose the wrong order."], "caution": "The crystal's structure or ground state is in some doubt; see the notes after the results.", "values": {"log_moment_slope_with_log_volume": 0.89, "hydrostatic_bulk_modulus_GPa": 187}, "structure": {"cell": {"a": 4.02, "c": 9.912}, "sites": [["Fe", "2d", "1/3", "2/3", 0.1647], ["Co", "2c", 0, 0, 0.2497], ["Co", "2d", "1/3", "2/3", 0.4172], ["Co", "2d", "1/3", "2/3", 0.9169], ["Ga", "1a", 0, 0, 0], ["Ga", "1b", 0, 0, 0.5], ["Ga", "2d", "1/3", "2/3", 0.6724]], "relaxed_in": "r²SCAN", "starting_structure": "a guess, made by putting other elements into another crystal's structure, and relaxing or resizing it with learned potentials"}, "ground_state": {"method": "r²SCAN", "program": "dft", "energy_above_hull_meV_per_atom": 8, "magnetic_order": "antiferromagnetic"}, "notes_on_the_results": {"notes": ["With 2% less and more volume (steps of 0.02 in ln V), and the shape and atoms relaxed, in the same magnetic order, the pressure changes by +3.94 and −3.55 GPa, which is a bulk modulus of 187 GPa. Each 1% of volume changes a by 0.33% and c by 0.35%.", "The integral of the spin density's size, which is 1.20 μB per atom, changes by −1.72% when squeezed and by +1.82% when stretched, so d ln m/d ln V is 0.89.", "The remaining notes are on the crystal's structure and ground state.", "Learned potentials relaxed some other structures of this formula and put them higher, and DFT didn't calculate them, so one may still be lower."]}, "run_times": {"this_property": ["r²SCAN relaxation in a fixed cell, 5 runs (24 atoms, 288 k-points, spin-polarised): from 31 s (1 step) to 58 s (4 steps) on 16 vCPUs (AMD EPYC), summing to 3.4 min."]}}